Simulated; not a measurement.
{"formula": "CaCoNiB2", "space_group": "I-4m2", "property": "orbital make-up of the electronic states", "method": {"name": "r²SCAN, with Löwdin's projections of the states", "program": "our DFT code", "known_error": "In our tests on 61 crystals, our DFT code and VASP agreed within 0.05 eV on a centre and 1 point on a share nine times in ten, but another choice of orbitals often changes a share by 10 to 60% of itself, and typically moves a centre by 0.1 eV, or by 0.3 for an early metal's d and 0.7 for a metal's p."}, "notes": ["Our DFT code projects the states on free atoms' orbitals, made orthogonal by Löwdin's method, and our own script averages over energy, so counts and shares are approximate.", "A shell's centre is the mean energy of the middle 80% of its filled states, over all its element's atoms, and its marks are the means around their 10% and 90% points. Its count includes its share of the bonds, so a formally empty shell has one too.", "Energies are from the Fermi level, and states are counted down to −12 eV, or −17 for B 2p. A shell may have gaps between its marks, so its centre is a mean and needn't be a level. Weight in a distant band can pull a mark far out, and the centre too.", "Densities of states are of both spins, and are converged to about 5%, except beside narrow peaks and in dips. Those at the Fermi level are averaged over about 0.1 eV, so beside a steep edge they take in its tail.", "The rest of the states lies in shells that aren't named, such as most elements' outer s, or in no orbital, as between the atoms. Most metals' empty p shells aren't projected on, so their neighbours' counts and shares take in part of that weight.", "The empty d shell of Ca is projected on for the shares, and not for the counts.", "The d shell of Ca is wide enough to take in part of the neighbours' states, so its weight at the Fermi level can be too high.", "The remaining notes are on the crystal's structure and ground state.", "r²SCAN puts the magnetic metals Cr, Fe and Co too low in energy beside many of their compounds, so one that has been made can seem unstable, most of all where that element is among its competing phases."], "structure": {"cell": {"a": 3.494, "c": 10.032}, "sites": [["Ca", "2a", 0, 0, 0], ["Co", "2c", 0, 0.5, 0.25], ["Ni", "2d", 0, 0.5, 0.75], ["B", "4e", 0, 0, 0.3417]], "relaxed_in": "r²SCAN", "starting_structure": "a calculated one from the Alexandria database"}, "values": {"filled_shells": {"Co 3d": {"electrons_per_atom": 7.9, "centre_eV": -2.54, "lower_mark_eV": -4.9, "upper_mark_eV": -1.0}, "Ni 3d": {"electrons_per_atom": 8.7, "centre_eV": -3.23, "lower_mark_eV": -5.1, "upper_mark_eV": -1.6}, "B 2p": {"electrons_per_atom": 2.7, "centre_eV": -3.53, "lower_mark_eV": -5.8, "upper_mark_eV": -1.1}}, "states_at_the_fermi_level_per_eV_per_atom": 0.33, "mean_states_per_eV_per_atom_in_ranges_from_the_fermi_level": {"−1.5 to 0 eV": 0.47, "−0.3 to 0 eV": 0.37, "0 to 0.3 eV": 0.3, "0 to 1.5 eV": 0.46}, "shares_at_the_fermi_level_percent": {"B 2p": 31, "Co 3d": 31, "Ca 3d": 17, "Ni 3d": 11, "the rest": 10}, "states_at_the_fermi_level_per_eV_per_atom_of_its_element": {"Ca 3d": 0.27, "Co 3d": 0.51, "Ni 3d": 0.19, "B 2p": 0.25}}, "ground_state": {"method": "r²SCAN", "program": "our DFT code", "energy_above_hull_meV_per_atom": 48, "magnetic_order": "none"}, "notes_on_the_results": {"notes": ["Within 1.5 eV of the Fermi level the density of states, per eV and atom and averaged over about 0.1 eV, is highest (1.10) at the lower end of that range. Within 1.5 eV of the Fermi level it is lowest (0.18) at −0.75 eV."]}, "run_times": {"this_property": ["Our DFT code, r²SCAN single point with density of states, 2 runs (5 atoms, 11×11×11 k-mesh, 20×20×20 k-mesh for the density of states): 49 to 50 s each on 4 vCPUs (AMD EPYC).", "Of these, the runs added for the analysis of the shells (methods run: r²SCAN) used 3.3 vCPU-minutes.", "Of these, the runs added for the analysis of the Fermi level (methods run: r²SCAN) used 3.3 vCPU-minutes.", "A calculation may also rest on runs that weren't added for it."]}}